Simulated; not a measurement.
{"series": "Knocking atoms off bare amorphous InGaZnO₄, then modified (added HCl: 7 in the cell, or 6.0 per nm²), along the normal", "what_changes": "the kicked atoms", "about": "These values are gathered from the members' own records, and the series may have further members that aren't given here. A pair of members is compared in the methods that have both. The methods disagree on it if two put it in opposite orders, each by more than any stated margin, and it's otherwise too close to tell if one is within that margin. Signs are counted likewise. A percentage is null where the mean size is within the margin. Agreement between methods doesn't show that they're right.", "quantities": [{"quantity": "the least kick that takes it off, in eV", "methods_and_checks": ["Molecular dynamics in r²SCAN in VASP, on few k-points, with each threshold found to within 3%. Where surfaces are compared, each has one site, chosen for its few bonds to the host, and beside a foreign atom if any is. It needn't be the easiest site. A group's atoms all get the same velocity, and the threshold for a recoil of just one of them could be quite different. A sample was searched again in other functionals. Three thresholds in r²SCAN were checked against electron-beam damage. A threshold's largest part is the energy to free an atom, which was checked by 24 elements' cohesive energies, without zero-point or spin–orbit terms. In r²SCAN those are a mean of 0.36 eV (6%) off, and the differences between elements 0.51 eV (25%), of which 94% have the right sign. The three thresholds meet the marks that were set beforehand, and those differences miss theirs, of 20%. Neither check has a surface of this sort, so it's unchecked."], "members": [{"member": "Cl from atom 99, with 1 bond to Zn", "note": "Its own record lists doubts.", "r²SCAN": 4.98}, {"member": "GaCl from atom 78, with 5 bonds to O and Zn", "note": "GaCl₂(OH) leaves. Its own record lists doubts.", "r²SCAN": 13.9}, {"member": "H₂O from atom 74, with 1 bond to Ga", "note": "Its own record lists doubts.", "r²SCAN": 2.79}, {"member": "In from atom 71, with 5 bonds to Cl and O", "note": "InCl(OH) leaves. After a weaker kick it comes back while moving fast sideways, and might then bounce off.", "r²SCAN": 10.1}, {"member": "InCl from atom 71, with 4 bonds to O", "note": "InCl(OH) leaves.", "r²SCAN": 12.0}, {"member": "ZnCl from atom 70, with 3 bonds to Cl and O", "note": "ZnCl₂ leaves. Its own record lists doubts.", "r²SCAN": 4.61}]}, {"quantity": "the frozen removal energy, in eV", "methods_and_checks": ["In VASP, on few k-points. The energy to take the kicked atoms far away with every atom frozen, theirs and the slab's, as single points on the r²SCAN structure. The slab and the free atoms are each neutral, and each the lowest that a few starting spins led to. The other methods start from r²SCAN's electronic states, and only rVV10 has long-range dispersion. Nothing relaxes, so it's more than a desorption energy. It can't be measured."], "members": [{"member": "Cl from atom 99, with 1 bond to Zn", "note": "Its own record lists doubts.", "r²SCAN": 4.73, "r²SCAN+rVV10": 4.84, "PBEsol": 4.71, "RPBE": 4.15, "HSE06": 4.75}, {"member": "GaCl from atom 78, with 5 bonds to O and Zn", "note": "Its own record lists doubts.", "r²SCAN": 9.99, "r²SCAN+rVV10": 10.42, "PBEsol": 9.58, "RPBE": 7.4, "HSE06": 10.0}, {"member": "H₂O from atom 74, with 1 bond to Ga", "note": "Its own record lists doubts.", "r²SCAN": 2.74, "r²SCAN+rVV10": 2.89, "PBEsol": 2.69, "RPBE": 1.87, "HSE06": 2.61}, {"member": "In from atom 71, with 5 bonds to Cl and O", "r²SCAN": 12.13, "r²SCAN+rVV10": 12.42, "PBEsol": 11.85, "RPBE": 10.02, "HSE06": 12.4}, {"member": "InCl from atom 71, with 4 bonds to O", "r²SCAN": 8.14, "r²SCAN+rVV10": 8.56, "PBEsol": 7.75, "RPBE": 5.96, "HSE06": 8.22}, {"member": "ZnCl from atom 70, with 3 bonds to Cl and O", "note": "Its own record lists doubts.", "r²SCAN": 6.23, "r²SCAN+rVV10": 6.54, "PBEsol": 6.15, "RPBE": 4.7, "HSE06": 6.28}], "agreement": {"margin": 0.1, "all methods": {"on_each_member's_sign": {"agree": 6, "disagree": 0}, "on_each_pair's_order": {"agree": 15, "disagree": 0}}, "r²SCAN+rVV10 against r²SCAN": {"on_each_member's_sign": {"agree": 6, "disagree": 0}, "on_each_pair's_order": {"agree": 15, "disagree": 0}, "mean_difference": 0.285, "mean_absolute_difference_as_percent_of_the_mean_size": 3.9, "mean_absolute_difference_in_changes_between_members_as_percent_of_their_mean_size": 3.8}, "PBEsol against r²SCAN": {"on_each_member's_sign": {"agree": 6, "disagree": 0}, "on_each_pair's_order": {"agree": 15, "disagree": 0}, "mean_difference": -0.205, "mean_absolute_difference_as_percent_of_the_mean_size": 2.8, "mean_absolute_difference_in_changes_between_members_as_percent_of_their_mean_size": 4.9}, "RPBE against r²SCAN": {"on_each_member's_sign": {"agree": 6, "disagree": 0}, "on_each_pair's_order": {"agree": 15, "disagree": 0}, "mean_difference": -1.64, "mean_absolute_difference_as_percent_of_the_mean_size": 22.4, "mean_absolute_difference_in_changes_between_members_as_percent_of_their_mean_size": 22.5}, "HSE06 against r²SCAN": {"on_each_member's_sign": {"agree": 6, "disagree": 0}, "on_each_pair's_order": {"agree": 15, "disagree": 0}, "mean_difference": 0.05, "mean_absolute_difference_as_percent_of_the_mean_size": 1.3, "mean_absolute_difference_in_changes_between_members_as_percent_of_their_mean_size": 3.5}}}]}